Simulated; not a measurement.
{"formula": "Mg2Pd2Pt4P", "space_group": "I4/mmm", "property": "orbital make-up of the electronic states", "method": {"name": "r²SCAN, with Löwdin's projections of the states", "program": "our DFT code", "known_error": "In our tests on 61 crystals, our DFT code and VASP agreed within 0.05 eV on a centre and 1 point on a share nine times in ten, but another choice of orbitals often changes a share by 10 to 60% of itself, and typically moves a centre by 0.1 eV, or by 0.3 for an early metal's d and 0.7 for a metal's p."}, "notes": ["Our DFT code projects the states on free atoms' orbitals, made orthogonal by Löwdin's method, and our own script averages over energy, so counts and shares are approximate.", "A shell's centre is the mean energy of the middle 80% of its filled states, over all its element's atoms, and its marks are the means around their 10% and 90% points. Its count includes its share of the bonds, so a formally empty shell has one too.", "Energies are from the Fermi level, and states are counted down to −12 eV, or −17 for P 3p. A shell may have gaps between its marks, so its centre is a mean and needn't be a level. Weight in a distant band can pull a mark far out, and the centre too.", "Densities of states are of both spins, and are converged to about 5%, except beside narrow peaks and in dips. Those at the Fermi level are averaged over about 0.1 eV, so beside a steep edge they take in its tail.", "The rest of the states lies in shells that aren't named, such as most elements' outer s, or in no orbital, as between the atoms. Most metals' empty p shells aren't projected on, so their neighbours' counts and shares take in part of that weight.", "These states are calculated without spin–orbit coupling, which would split Pt 5d."], "structure": {"cell": {"a": 5.867, "c": 8.415}, "sites": [["Mg", "4d", 0, 0.5, 0.25], ["Pd", "4e", 0, 0, 0.2642], ["Pt", "8h", 0.2661, 0.2661, 0], ["P", "2a", 0, 0, 0]], "relaxed_in": "r²SCAN", "starting_structure": "a calculated one from the Alexandria database"}, "values": {"filled_shells": {"Pd 4d": {"electrons_per_atom": 9.4, "centre_eV": -3.47, "lower_mark_eV": -5.6, "upper_mark_eV": -1.6}, "Pt 5d": {"electrons_per_atom": 9.1, "centre_eV": -3.75, "lower_mark_eV": -6.0, "upper_mark_eV": -1.6}, "P 3p": {"electrons_per_atom": 3.4, "centre_eV": -6.87, "lower_mark_eV": -8.5, "upper_mark_eV": -2.1}}, "states_at_the_fermi_level_per_eV_per_atom": 0.42, "mean_states_per_eV_per_atom_in_ranges_from_the_fermi_level": {"−1.5 to 0 eV": 0.45, "−0.3 to 0 eV": 0.28, "0 to 0.3 eV": 0.46, "0 to 1.5 eV": 0.34}, "shares_at_the_fermi_level_percent": {"Pt 5d": 41, "Pd 4d": 16, "P 3p": 11, "the rest": 32}, "states_at_the_fermi_level_per_eV_per_atom_of_its_element": {"Pd 4d": 0.3, "Pt 5d": 0.39, "P 3p": 0.42}}, "ground_state": {"method": "r²SCAN", "program": "our DFT code", "energy_above_hull_meV_per_atom": 44, "magnetic_order": "none"}, "notes_on_the_results": {"notes": ["Within 1.5 eV of the Fermi level the density of states, per eV and atom and averaged over about 0.1 eV, is highest (1.06) at −1.25 eV. Within 1.5 eV of the Fermi level it is lowest (0.094) at −0.55 eV."]}, "run_times": {"this_property": ["Our DFT code, r²SCAN single point with density of states (9 atoms, 9×9×9 k-mesh, 16×16×16 k-mesh for the density of states): 26 s on 16 vCPUs (AMD EPYC)."]}}